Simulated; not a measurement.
{"formula": "Ag8GeS6", "space_group": "Pna2_1", "property": "point defect", "of": {"defect": "F on S's site", "site": ["S", "4a", 0.2402, 0.7286, 0.1125]}, "method": {"name": "HSE06 supercell at one k-point, with the atoms held where r²SCAN left them after a search in PBEsol, and corrected for its size", "program": "VASP 6.6.1, with our DFT code for the band gap and the permittivities, and pydefect 0.10.1 for the correction"}, "notes": ["Charges from +1 to −1 were calculated, in a supercell of 120 atoms whose images lie 13.0 Å apart. There, at one mean-value k-point, away from Γ, VASP relaxed 13 defect structures with PBEsol, and then, with r²SCAN, the best at each charge that the defect held. A relaxation stops, often at its first step in the second functional, once it is predicted to gain under 4 meV more in the first or 8 meV in the second, and that gain is counted. One that runs out of steps may have up to 50 meV left. The size correction (after Kumagai and Oba) uses a static permittivity taken as 13.6 to 17.6 by axis. In our DFT code's perturbation theory with r²SCAN a polar vibration is too near zero in frequency to fix the permittivity, and that vibration is taken as real and very soft. Of three sites it is on the one that is lowest at a charge of +1, by 0.07 and 0.79 eV in PBEsol. Its other charges were started only there, and on another site its levels may differ. Of the six sites that S has, only three were calculated.", "Only the nearest neighbours are listed, so longer bonds may be left out.", "A shallow level's depth isn't the hybrid's own, since the model takes its mass and permittivity from the study in r²SCAN.", "The remaining notes are on the crystal's structure and ground state.", "r²SCAN puts Cu's and Ag's filled d levels too high, so such a compound's gap is typically 0.6 to 1.1 eV too narrow, and can close."], "caution": "Some of these results are doubtful; see the notes after them.", "structure": {"cell": {"a": 15.187, "b": 7.489, "c": 10.618}, "sites": [["Ag", "4a", 0.0137, 0.0175, 0], ["Ag", "4a", 0.059, 0.2337, 0.2236], ["Ag", "4a", 0.0683, 0.5725, 0.9048], ["Ag", "4a", 0.0911, 0.6064, 0.5825], ["Ag", "4a", 0.1324, 0.2698, 0.7582], ["Ag", "4a", 0.2234, 0.0057, 0.9714], ["Ag", "4a", 0.2305, 0.8765, 0.5755], ["Ag", "4a", 0.2407, 0.6353, 0.7945], ["Ge", "4a", 0.1234, 0.7317, 0.2372], ["S", "4a", 0.004, 0.7274, 0.1164], ["S", "4a", 0.1139, 0.8259, 0.7549], ["S", "4a", 0.1204, 0.2709, -0.0056], ["S", "4a", 0.1217, 0.4942, 0.3631], ["S", "4a", 0.1276, 0.9727, 0.3612], ["S", "4a", 0.2402, 0.7286, 0.1125]], "relaxed_in": "r²SCAN", "starting_structure": "a measured one from the Crystallography Open Database"}, "values": {"host_band_gap_eV": 1.53, "stable_charges": [1, 0], "transition_levels": [{"charges": "+1/0", "above_valence_band_eV": 1.52, "below_conduction_band_eV": 0.01, "kind": "shallow donor"}]}, "ground_state": {"method": "r²SCAN", "program": "our DFT code", "energy_above_hull_meV_per_atom": 0, "magnetic_order": "none"}, "notes_on_the_results": {"notes": ["VASP then ran HSE06 on three of the defect's structures and on the perfect cell, with the atoms held. Those are the states that were stable in r²SCAN or might become so, and the hybrid hasn't tested any other charge. The valence-band top is the perfect cell's highest level, moved by r²SCAN's step from its k-point to the true top, and the gap of 1.5 eV is HSE06's by our DFT code.", "As the Fermi level rises through the gap, the defect's charge goes from +1 to 0. (+1/0) is shallow: no deeper state of its electron was found, and a hydrogen-like model with a calculated band mass of 0.22 free-electron masses binds it by roughly 0.012 eV. No negative state was found to be stable in the gap (though the crossing (+1/−1) lies only 0.26 eV inside the conduction band).", "Counting from the valence-band top, the study from r²SCAN's energies, in the same gap, has (+1/0) shallow, about 0.012 eV from the conduction-band bottom by a hydrogen-like model.", "At a charge of +1, it has 1 Ge at 1.80 Å, where S had 1 Ge at 2.21 Å and 3 Ag at 2.50 to 2.70 Å (of which 3 Ag are now 3.07 to 3.51 Å away), and lies 0.6 Å off the site, and one Ag atom has moved 0.9 Å off its site.", "In HSE06 some of the charge is in a band at a charge of 0, so that state is left out.", "These further numbers aren't settled. A state at a charge of 0 isn't counted, since some of the charge is in a band. If it is counted, then by HSE06's own states, at +1, 0 and −1, (+1/0) lies 1.15 eV inside the conduction band. The energy of so spread an electron depends on the cell. At its one k-point, the perfect crystal's lowest empty level lies 0.68 eV above the conduction-band bottom, and the electron gains up to 0.05 eV by exchange with itself."], "on_the_method": {"known_error": "Twenty donors' levels were 0.13 eV from measured ones on average, but the eight deeper than 0.1 eV were 0.3 off and the worst 1.2."}}, "run_times": {"this_property": ["Our DFT code, r²SCAN single point (60 atoms, 12 k-points): 22 s on 16 vCPUs (AMD EPYC).", "Our DFT code, HSE06 single point (60 atoms, 4 k-points): 5.1 min on 32 vCPUs (AMD EPYC).", "Our DFT code, r²SCAN single point with band energies (60 atoms, 16 k-points, bands at 4 k-points): 32 s on 16 vCPUs (AMD EPYC).", "Our DFT code, r²SCAN DFPT Γ-point phonons, permittivity and Born charges with their ground state (60 atoms, 24 k-points, 90-point k-mesh for the density and further k-points of its own for the field's response): 20 min on 32 vCPUs (AMD EPYC).", "pydefect, finite-size charge corrections, 14 runs: 2 to 4 s each on 4 vCPUs, summing to 42 s.", "Its runs, timed or not, include those on the perfect crystal, and the semilocal search for the defect's structures."]}}